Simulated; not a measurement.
{"formula": "BaSnV2O8", "space_group": "P-3", "property": "infrared spectrum", "method": {"name": "r²SCAN, from the harmonic vibrations at Γ and the Born charges", "program": "dft", "known_error": "In our tests of r²SCAN on 200 measured infrared and Raman lines of 41 crystals, half of the frequencies were within 1.6% and nine in ten within 7%, soft ones worst, but no intensity was compared with a measurement."}, "notes": ["By symmetry, the optical modes are 5Ag + 5Eg, seen in Raman spectra alone; and 6Au + 6Eu, seen in infrared spectra alone.", "Only a few kinds of bond are examined in naming a mode's motion, so it may also stretch others.", "The lines are at their harmonic, transverse frequencies. Stability away from Γ wasn't calculated. Intensities are areas, averaged over directions and for a mole of the formula as it's written. A relative one has the largest as 100, and is null where symmetry forbids the line. Brackets give the direction of the field that is absorbed. Only the main shares of the kinetic energy are given.", "The values leave out spin–orbit coupling.", "The remaining notes are on the crystal's structure and ground state.", "In our tests on thirteen oxides of pentavalent V, the gap in r²SCAN was from 13% narrower than the measured one to 30% wider, and more often wider."], "values": {"infrared_active_lines": 12, "strongest_line_cm-1": 809, "its_intensity_km_per_mol": 6213, "total_intensity_km_per_mol": 10321, "highest_polar_longitudinal_frequency_cm-1": 980, "lines": [{"frequency_cm-1": 55, "symmetry": "Eu (⊥ c)", "relative_intensity": 1, "raman_active": false, "kinetic_energy": "Ba 67%"}, {"frequency_cm-1": 95, "symmetry": "Eg", "relative_intensity": null, "raman_active": true, "kinetic_energy": "O 81%, V 19%"}, {"frequency_cm-1": 125, "symmetry": "Au (∥ c)", "relative_intensity": 3, "raman_active": false, "kinetic_energy": "Ba 66%, O 20%"}, {"frequency_cm-1": 143, "symmetry": "Eu (⊥ c)", "relative_intensity": 3, "raman_active": false, "kinetic_energy": "O 89%", "motion": "turns VO₄ groups"}, {"frequency_cm-1": 143, "symmetry": "Ag", "relative_intensity": null, "raman_active": true, "kinetic_energy": "O 65%, V 35%"}, {"frequency_cm-1": 185, "symmetry": "Au (∥ c)", "relative_intensity": 0, "raman_active": false, "kinetic_energy": "O 66%, Sn 25%", "motion": "turns VO₄ groups"}, {"frequency_cm-1": 205, "symmetry": "Eg", "relative_intensity": null, "raman_active": true, "kinetic_energy": "O 80%, V 20%"}, {"frequency_cm-1": 225, "symmetry": "Eu (⊥ c)", "relative_intensity": 13, "raman_active": false, "kinetic_energy": "O 45%, Sn 45%"}, {"frequency_cm-1": 277, "symmetry": "Ag", "relative_intensity": null, "raman_active": true, "kinetic_energy": "O 69%, V 31%"}, {"frequency_cm-1": 309, "symmetry": "Au (∥ c)", "relative_intensity": 0, "raman_active": false, "kinetic_energy": "O 49%, V 30%, Sn 21%"}, {"frequency_cm-1": 325, "symmetry": "Eu (⊥ c)", "relative_intensity": 4, "raman_active": false, "kinetic_energy": "O 90%", "motion": "bends VO₄ groups"}, {"frequency_cm-1": 354, "symmetry": "Eg", "relative_intensity": null, "raman_active": true, "kinetic_energy": "O 93%", "motion": "bends VO₄ groups"}, {"frequency_cm-1": 383, "symmetry": "Ag", "relative_intensity": null, "raman_active": true, "kinetic_energy": "O 96%", "motion": "bends VO₄ groups"}, {"frequency_cm-1": 388, "symmetry": "Au (∥ c)", "relative_intensity": 7, "raman_active": false, "kinetic_energy": "O 71%, Sn 26%"}, {"frequency_cm-1": 439, "symmetry": "Eg", "relative_intensity": null, "raman_active": true, "kinetic_energy": "O 77%, V 23%", "motion": "bends VO₄ groups"}, {"frequency_cm-1": 464, "symmetry": "Eu (⊥ c)", "relative_intensity": 3, "raman_active": false, "kinetic_energy": "O 61%, V 29%", "motion": "bends VO₄ groups"}, {"frequency_cm-1": 758, "symmetry": "Eg", "relative_intensity": null, "raman_active": true, "kinetic_energy": "O 68%, V 32%", "motion": "stretches V–O antisymmetrically"}, {"frequency_cm-1": 809, "symmetry": "Eu (⊥ c)", "relative_intensity": 100, "raman_active": false, "kinetic_energy": "O 73%, V 27%", "motion": "stretches V–O antisymmetrically"}, {"frequency_cm-1": 880, "symmetry": "Au (∥ c)", "relative_intensity": 31, "raman_active": false, "kinetic_energy": "O 78%, V 22%", "motion": "stretches V–O antisymmetrically"}, {"frequency_cm-1": 937, "symmetry": "Ag", "relative_intensity": null, "raman_active": true, "kinetic_energy": "O 99%", "motion": "stretches V–O symmetrically"}, {"frequency_cm-1": 942, "symmetry": "Au (∥ c)", "relative_intensity": 2, "raman_active": false, "kinetic_energy": "O 90%", "motion": "stretches V–O"}, {"frequency_cm-1": 965, "symmetry": "Ag", "relative_intensity": null, "raman_active": true, "kinetic_energy": "O 70%, V 30%", "motion": "stretches V–O antisymmetrically"}]}, "structure": {"cell": {"a": 5.385, "c": 7.417}, "sites": [["Ba", "1a", 0, 0, 0], ["Sn", "1b", 0, 0, 0.5], ["V", "2d", "1/3", "2/3", 0.261], ["O", "2d", "1/3", "2/3", 0.0391], ["O", "6g", 0.0779, 0.3257, 0.3277]], "relaxed_in": "r²SCAN", "starting_structure": "a calculated one from the Alexandria database"}, "ground_state": {"method": "r²SCAN", "program": "dft", "energy_above_hull_meV_per_atom": 9, "magnetic_order": "none"}, "notes_on_the_results": {"notes": ["The Born charges, as means over directions and each element's atoms, are 2.71 for Ba, 5.30 for Sn, 3.66 for V and −1.92 for O. A line's dipole needn't follow from the mean Born charges, since their principal values run from −4.04 to −0.90 for O.", "The remaining notes are on the crystal's structure and ground state.", "The crystal lies 9 meV per atom above another structure of this formula, one from our own calculations in space group C2/m."]}, "run_times": {"this_property": ["r²SCAN DFPT Γ-point phonons, permittivity and Born charges with their ground state (12 atoms, 48 k-points, further k-points of its own for the field's response): 20 s on 16 vCPUs (Intel Xeon)."]}}